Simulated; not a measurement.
{"formula": "YOs2Si2", "space_group": "I4/mmm", "property": "shifts of the vibrations at Γ with pressure", "method": {"name": "harmonic modes at Γ, from force constants by perturbation theory in r²SCAN, in cells with 2% less and more volume, with the shape and atoms relaxed", "program": "Our DFT code, with our own scripts for the modes and their slopes", "known_error": "In our only test on a metal, Sb, the slope was nearly twice the measured one, while in 14 insulators without moments, half of 62 measured slopes, all under 10 cm⁻¹ per GPa, were met within 0.4."}, "notes": ["A Grüneisen parameter is −d ln ν/d ln V, and a slope is that times the frequency over the bulk modulus, both at zero pressure and 0 K.", "In our tests, two codes' Grüneisen parameters differed by up to 0.15 for lines above 170 cm⁻¹, and mostly by up to 0.4 for those from 90 to 150, and none under 90 was compared. For a line near 90 cm⁻¹ that pressure softens fast, they were −5.9 and −4.4.", "In our tests on 20 non-magnetic metals in r²SCAN, 1.5 times the k-points along each axis changed the highest line's Grüneisen parameter by 3% or less in 18, and by 10 and 14% in the other two.", "The k-points can move a metal's low modes far: in our tests a denser mesh raised one by half in one metal, and made a large imaginary one real in another.", "The values leave out spin–orbit coupling."], "caution": "Some of these results are doubtful; see the notes after them.", "structure": {"cell": {"a": 4.164, "c": 9.621}, "sites": [["Y", "2a", 0, 0, 0], ["Os", "4d", 0, 0.5, 0.25], ["Si", "4e", 0, 0, 0.3704]], "relaxed_in": "r²SCAN", "starting_structure": "a calculated one from the Materials Project"}, "values": {"highest_mode_slope_cm-1_per_GPa": 5.9, "highest_mode_gruneisen_parameter": 2.54, "least_gruneisen_parameter_of_modes_from_50_cm-1": 0.9, "modes": [{"frequency_cm-1": 136, "symmetry": "Eu", "allowed_in": "infrared", "gruneisen_parameter": 2.4, "slope_cm-1_per_GPa": 1.9, "kinetic_energy_and_motion": "Y 82%, Os 18%"}, {"frequency_cm-1": 137, "symmetry": "B1g", "allowed_in": "Raman", "gruneisen_parameter": 1.6, "slope_cm-1_per_GPa": 1.3, "kinetic_energy_and_motion": "Os 100%"}, {"frequency_cm-1": 143, "symmetry": "A2u", "allowed_in": "infrared", "gruneisen_parameter": 2.9, "slope_cm-1_per_GPa": 2.3, "kinetic_energy_and_motion": "Y 83%, Os 16%"}, {"frequency_cm-1": 147, "symmetry": "Eg", "allowed_in": "Raman", "gruneisen_parameter": 0.9, "slope_cm-1_per_GPa": 0.7, "kinetic_energy_and_motion": "Os 90%"}, {"frequency_cm-1": 354, "symmetry": "A2u", "allowed_in": "infrared", "gruneisen_parameter": 1.05, "slope_cm-1_per_GPa": 2.1, "kinetic_energy_and_motion": "Si 88%; stretches Os–Si"}, {"frequency_cm-1": 391, "symmetry": "Eu", "allowed_in": "infrared", "gruneisen_parameter": 1.28, "slope_cm-1_per_GPa": 2.8, "kinetic_energy_and_motion": "Si 89%; stretches Os–Si"}, {"frequency_cm-1": 401, "symmetry": "Eg", "allowed_in": "Raman", "gruneisen_parameter": 0.98, "slope_cm-1_per_GPa": 2.2, "kinetic_energy_and_motion": "Si 90%; stretches Os–Si"}, {"frequency_cm-1": 412, "symmetry": "A1g", "allowed_in": "Raman", "gruneisen_parameter": 2.54, "slope_cm-1_per_GPa": 5.9, "kinetic_energy_and_motion": "Si 100%; stretches Si–Si and Os–Si"}], "bulk_modulus_GPa": 176, "percent_change_of_axes_for_1_percent_of_volume": {"a": 0.31, "c": 0.37}}, "ground_state": {"method": "r²SCAN", "program": "our DFT code", "energy_above_hull_meV_per_atom": 0, "magnetic_order": "none"}, "repeats": [{"of": "the vibrations' shifts with pressure", "report": ["The three cells' force constants were calculated again, by displacements in VASP with r²SCAN, which gives a Grüneisen parameter of 0.94 at 146 cm⁻¹ and 2.89 at 407 cm⁻¹. The strained cells and the bulk modulus are the first calculation's, and weren't repeated. The k-mesh is finer than the first calculation's, so a difference may come from the mesh as well as from the program."]}], "notes_on_the_results": {"notes": ["If it's really a metal, free electrons largely hide the infrared lines.", "A separate calculation of its harmonic spectrum, by frozen waves, found no imaginary mode at its own wavevectors."]}, "run_times": {"this_property": ["Our DFT code, r²SCAN relaxation in a fixed cell, 5 runs (5 atoms, 1,125 k-points): from 11 s (2 steps) to 21 s (3 steps) on 4 vCPUs (Intel Xeon), summing to 86 s.", "Our DFT code, r²SCAN DFPT Γ-point phonons with their ground state, 3 runs (5 atoms, 1,125 k-points): 54 s to 2.1 min each on 16 vCPUs, summing to 5.0 min.", "Together these used 86 vCPU-minutes."]}}